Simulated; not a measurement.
{"formula": "Bi2Pt2O7", "space_group": "Fd-3m", "property": "point defect", "of": {"defect": "interstitial H"}, "method": {"name": "DD-RSH-CAM supercell at one k-point, with the atoms held where r²SCAN left them after a search in PBEsol, and corrected for its size", "program": "VASP 6.6.1, with our DFT code for the band gap and the permittivities, and pydefect 0.10.1 for the correction"}, "notes": ["This method has missed carriers that trap themselves on low-spin Co in its oxides, so it may miss one on Pt here, and a level near a band edge may in truth be deeper.", "Only its likeliest places were calculated, so a lower one may have been missed. Only the nearest neighbours are listed, so longer bonds may be left out.", "The remaining notes are on the crystal's structure and ground state.", "The ground state's two gaps alone don't show whether spin–orbit coupling has inverted the bands.", "With spin–orbit coupling a gap in r²SCAN is usually too narrow, unless the bands are inverted, so it needn't be nearer the real one than the gap without."], "caution": "Some of these results are doubtful; see the notes after them.", "values": {"host_band_gap_eV": 2.46, "stable_charges": [1, 0], "transition_levels": [{"charges": "+1/0", "above_valence_band_eV": 1.78, "below_conduction_band_eV": 0.68}]}, "structure": {"origin_choice": 2, "cell": {"a": 10.423}, "sites": [["Bi", "16c", 0, 0, 0], ["Pt", "16d", 0.5, 0.5, 0.5], ["O", "8a", 0.125, 0.125, 0.125], ["O", "48f", 0.4183, 0.125, 0.125]], "relaxed_in": "r²SCAN", "starting_structure": "a calculated one from the Materials Project"}, "ground_state": {"method": "r²SCAN", "program": "our DFT code", "energy_above_hull_meV_per_atom": 11, "magnetic_order": "none"}, "notes_on_the_results": {"notes": ["Charges from +1 to −3 were calculated, in a supercell of 88 atoms whose images lie 10.4 Å apart. There, at one mean-value k-point, away from Γ, VASP relaxed 18 defect structures with PBEsol, and then, with r²SCAN, the best at each charge that the defect held. A relaxation stops, often at its first step in the second functional, once it is predicted to gain under 4 meV more in the first or 8 meV in the second, and that gain is counted. One that runs out of steps may have up to 50 meV left. The size correction (after Kumagai and Oba) uses a static permittivity of 34.", "VASP then ran DD-RSH-CAM on four of the defect's structures and on the perfect cell, with the atoms held. Those are the states that were stable in r²SCAN or might become so, and the hybrid hasn't tested any other charge. The valence-band top is the perfect cell's highest level, moved by r²SCAN's step from its k-point to the true top, and the gap of 2.5 eV is DD-RSH-CAM's by our DFT code. These values leave out spin–orbit coupling, which narrows the ground state's gap by 0.25 eV. DD-RSH-CAM's share of exact exchange falls from 100% at short range to 12% at long range, which is the inverse of the crystal's electronic permittivity, and is half way between at 0.3 Å. Where a band edge is made of d levels whose shell isn't full, DD-RSH-CAM's gap can be far too wide: by 1 to 3 eV in the monoxides from MnO to NiO (Liu et al., 2020, J. Phys.: Condens. Matter 32, 015502). In our tests it is 0.7 eV too wide in TiO₂, whose shell is empty, and in LiCoO₂, whose cobalt has no moment, it is 6.5 eV where HSE06 gives 4.2.", "As the Fermi level rises through the gap, the defect's charge goes from +1 to 0. (+1/0) lies 1.78 eV above the valence-band top and 0.68 eV below the conduction-band bottom. No negative state was found to be stable in the gap.", "Counting from the valence-band top, the study from r²SCAN's energies, in HSE06's gap of 2.1 eV, has (+1/0) at 1.59 eV. That puts (+1/0) 0.50 eV below HSE06's conduction-band bottom.", "At a charge of +1, it has 1 O at 0.99 Å. At a charge of 0, with one unpaired electron and 60% of the atoms' spin on one Pt, it has 1 O at 0.98 Å.", "At a charge of 0, DD-RSH-CAM leaves a force of 1.1 eV/Å, net of any in the perfect cell, on an atom, so that state might gain up to some tenths of an eV by relaxing.", "The remaining notes are on the crystal's structure and ground state.", "In our tests on compounds of Rh, Ir, Pd, Pt or Au with oxygen or a halogen, so narrow a gap in r²SCAN was typically 45 to 65% narrower than HSE06's, which may itself be too wide."], "on_the_method": {"known_error": "This sort of defect wasn't checked systematically, but donors' levels deeper than 0.1 eV were 0.4 eV from measured ones on average, and anion vacancies' 0.2 eV."}}, "run_times": {"this_property": ["Our DFT code, r²SCAN DFPT permittivity and Born charges with their ground state (22 atoms, 5×5×5 k-mesh, further k-points of its own for the field's response): 17 s on 16 vCPUs (AMD EPYC).", "Our DFT code, RPA@r²SCAN dielectric matrix at one q-point with its ground state (22 atoms, 4 k-points, 1,181 empty bands, 150 eV screening cutoff): 1.7 min on 16 vCPUs (Intel Xeon).", "Our DFT code, DD-RSH-CAM single point (22 atoms, 4×4×4 k-mesh): 48 s on 16 vCPUs (Intel Xeon).", "Our DFT code, HSE06 single point (22 atoms, 4×4×4 k-mesh): 23 s on 16 vCPUs (AMD EPYC).", "Our DFT code, r²SCAN single point with band energies (22 atoms, 4×4×4 k-mesh, bands at 4 k-points): 14 s on 4 vCPUs (Intel Xeon).", "Our DFT code, r²SCAN DFPT Γ-point phonons, permittivity and Born charges with their ground state (22 atoms, 5×5×5 k-mesh, further k-points of its own for the field's response): 86 s on 16 vCPUs (AMD EPYC).", "Our DFT code, r²SCAN DFPT Γ-point phonons with their ground state (22 atoms, 7×7×7 k-mesh): 2.9 min on 16 vCPUs (AMD EPYC).", "pydefect, finite-size charge corrections, 27 runs: 2 to 5 s each on 4 vCPUs (AMD EPYC), summing to 73 s.", "Its runs, timed or not, include those on the perfect crystal, and the semilocal search for the defect's structures."]}}